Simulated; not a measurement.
{"formula": "Cu6Ga6Sn", "space_group": "Immm", "property": "optical response and colour of a metal", "method": {"name": "r²SCAN", "program": "dft", "known_error": "In our tests on 21 metals, its reflectance near 633 nm missed the measured one by 4 percentage points in the median, but by 19 to 28 in copper, TiN and AuAl₂, and in an earlier test by 38 in VN."}, "notes": ["The spectrum is that of independent particles, without local fields or spin–orbit coupling. The free electrons' damping isn't calculated, but taken as 0.1 eV. The transitions between bands are smeared by 0.1 eV, and their lifetimes, which would smooth peaks and dips, are left out.", "A reflectance is a flat surface's at normal incidence, and the colour is that of its mirror reflection in daylight. They and ε are means over polarisations. The film is free-standing and has that mean ε, and the sunlight is AM1.5G. The sphere is far smaller than the wavelength, and a value for a range is a mean over photon energy.", "r²SCAN puts the filled d bands of Cu too high, so any transitions from them begin too low, in a true metal by some tenths of an eV.", "The lowest plasmon is taken as the first energy at which ε₁ rises through zero with an ε₂ under 2, or under 5 if that zero is sharp. The strongest peak of energy loss can lie far higher. Over 8 eV ε₁ often grazes zero, so the plasmon can be many eV wide, and another zero could have counted. Its energy hasn't been tested against measurement.", "The remaining notes are on the crystal's structure and ground state.", "r²SCAN puts grey tin, the reference for Sn, about 0.1 eV per atom too far below white tin, the metal (against the real difference in Mehl et al., arXiv:2010.07168). So a metal's formation energy can be about 0.1 eV too high for each Sn atom, as our fit to measured intermetallics also finds, with a wide scatter. That changes its energy above the hull only where elemental Sn is a competing phase."], "values": {"unscreened_plasma_energy_of_free_electrons_eV": 6.8, "least_unscreened_plasma_energy_over_polarisations_eV": 6.64, "polarisation_of_plasmon_and_onset": "none, as they are those of the mean ε", "lowest_plasmon_eV": 14.71, "interband_onset_eV": null, "reflectance_percent": {"450 nm": 75, "550 nm": 77, "633 nm": 76, "650 nm": 77}, "permittivity_at_633_nm": {"ε1": -25, "ε2": 32}, "interband_ε2": {"0.5 eV": 107, "0.75 eV": 73, "1 eV": 65, "1.25 eV": 68, "1.5 eV": 44, "2 eV": 30, "3 eV": 12, "5 eV": 5.9}, "plasmonic_quality_−ε1/ε2_at_633_nm": 0.79, "colour_CIELAB": {"L*": 90, "a*": -1, "b*": 1, "C*": 2}, "sunlight_absorbed_by_an_opaque_piece_percent": 21, "daylight_through_a_10_nm_film_percent": 12, "width_of_hyperbolic_range_eV": 0.0, "absorption_of_a_small_sphere_in_water_um2_per_um3": {"400 to 700 nm": 8.2, "700 to 1350 nm": 2.0}, "mean_interband_ε2_from_800_to_2500_nm": 68}, "structure": {"cell": {"a": 5.057, "b": 8.561, "c": 8.784}, "sites": [["Cu", "4g", 0, 0.2448, 0], ["Cu", "8k", 0.25, 0.25, 0.25], ["Ga", "4h", 0, 0.1508, 0.5], ["Ga", "4i", 0, 0, 0.1869], ["Ga", "4j", 0.5, 0, 0.3454], ["Sn", "2b", 0, 0.5, 0.5]], "relaxed_in": "r²SCAN", "starting_structure": "a calculated one from the Alexandria database"}, "ground_state": {"method": "r²SCAN", "program": "dft", "energy_above_hull_meV_per_atom": 98, "magnetic_order": "none"}, "notes_on_the_results": {"notes": ["The free electrons' plasma energy is 6.80 eV (6.9 along a, 6.6 along b and 6.8 along c). With the transitions between bands, the lowest plasmon lies at 14.71 eV, where the mean ε₁ rises through zero and ε₂, with the free electrons' part, is 0.50.", "The mean ε₂ of the transitions between bands is already over 1 at 0.3 eV, the lowest energy that is looked at, so no onset is given. A clear window, in which it stays under 1 just above the plasmon, is looked for only where the plasmon lies under 5 eV.", "At 633 nm, depending on the polarisation, it reflects 76% along a, 75% along b and 79% along c, a contrast of 4 points.", "The absorption of a small sphere of it in water has no strong, clear peak between 0.5 and 5 eV, but rises to 79 μm² per μm³ by 5 eV. The sphere's plasmon needs ε₁ near −3.5 and a small ε₂."]}, "run_times": {"this_property": ["r²SCAN single point with independent-particle optics (13 atoms, 320 k-points, 80-point k-mesh for the optics, 165 bands, k·p interpolation between the k-points): 2.8 min on 4 vCPUs (Intel Xeon)."]}}